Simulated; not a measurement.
{"formula": "TmAu", "space_group": "Pm-3m", "property": "a structure, formation energy and energy above competing phases from up to four learned potentials", "method": {"name": "a look by learned potentials, starting from the crystal as relaxed in r²SCAN", "program": "UPET 0.3.1; MACE 0.3.16; ASE 3.30", "run_in": "the learned potential PET-OMat", "as_run": ["Learned potentials relaxed the crystal again, with its symmetry kept, so the structure and all values here come from their relaxations and not from DFT's. They give no moments and no gap. This is PET-OMat's structure."], "in_general": "Up to four learned potentials, and not DFT, relax the crystal, its elements and its likeliest competing phases: PET-MAD 1.6 and PET-OMATPES, which learned r²SCAN, and PET-OMat and MACE-MPA-0, which learned PBE. The first that suits it gives the values. None has dispersion or tells magnetic orders apart. For nine in ten dense, nonmagnetic crystals, volume was within 1% of r²SCAN's, and energy above competing phases within 25 meV per atom. ASE relaxes each structure, and our own scripts compare their energies. A gas is taken as a solid, with a fixed correction to r²SCAN's gas in the potentials that learned that functional.", "caveats": ["PET-OMat learned PBE, so this tool's usual accuracy against r²SCAN doesn't hold here. In our tests its volumes were typically 2% larger than r²SCAN's, and its formation energies up to 0.3 eV per atom higher, though most of that cancelled in the energy above competing phases.", "Our PAW files hold the 4f electrons of Tm in the core, as those of a trivalent ion, so its 4f moments and levels are left out unless a method treats that shell by name."]}, "notes": ["potential | learned from | space group | volume (Å³ per atom) | formation energy (eV per atom) | height above the lowest mixture (meV per atom) | height above the formula's lowest other listed structure (meV per atom)", "PET-MAD is left out, since it didn't learn Tm soundly. PET-OMATPES is left out, since it learned Tm with 4f in the valence, where our DFT holds it in the core.", "PET-OMat learned PBE, so this tool's usual accuracy against r²SCAN doesn't hold here. In our tests its volumes were typically 2% larger than r²SCAN's, and its formation energies up to 0.3 eV per atom higher, though most of that cancelled in the energy above competing phases.", "Fixed settings of the potentials' relaxations of a crystal and its competing phases, unless a run says otherwise: BFGS moves the atoms and the cell together, in steps of up to 0.15 Å, until the forces are under 0.003 eV/Å or ten energies in a row lie within 0.04 meV per atom. It stops after 300 steps, or fewer in a cell of over 20 atoms, and has then settled only if its energy moved by under 2 meV per atom in the last fifth of those steps."], "values": {"volume_in_a_learned_potential_at_its_own_relaxed_structure_in_Å³_per_atom": 22.41, "formation_energy_in_a_learned_potential_at_its_own_relaxed_structures_in_eV_per_atom": -0.905, "energy_above_competing_phases_in_a_learned_potential_at_its_own_relaxed_structures_in_meV_per_atom": 22}, "structure": {"cell": {"a": 3.521}, "sites": [["Tm", "1a", 0, 0, 0], ["Au", "1b", 0.5, 0.5, 0.5]], "relaxed_in": "r²SCAN", "starting_structure": "a measured one from the Crystallography Open Database"}, "notes_on_the_results": {"notes": ["Learned potentials relaxed the crystal again, with its symmetry kept, so the structure and all values here come from their relaxations and not from DFT's. They give no moments and no gap. This is PET-OMat's structure.", "Relaxed TmAu: space group Pm-3m, 2 atoms in the primitive cell, 22.41 Å³ per atom, 13.56 g/cm³", "{\"group\": \"Pm-3m\", \"cell\": {\"a\": 3.552}, \"sites\": [[\"Tm\", \"1a\", 0, 0, 0], [\"Au\", \"1b\", 0.5, 0.5, 0.5]]}", "Neighbours: Tm has 8 Au at 3.08 Å and 6 Tm at 3.55 Å. Au has 8 Tm at 3.08 Å and 6 Au at 3.55 Å.", "PET-OMat | PBE | Pm-3m | 22.41 | −0.905 | −66 | 22", "MACE-MPA-0 | PBE | Pm-3m | 22.48 | −0.896 | −70 | 15", "Each potential's energies are on its own scale. It relaxed the elements too, and the listed phases that were likeliest to compete: 4 compounds of other formulas and 2 other structures of this formula. In PET-OMat the energy above these competing phases is 22 meV per atom, which is the height above the lowest other listed structure.", "In PET-OMat, the lowest mixture is 58% Tm₃Au₄ (structure by analogy, space group R-3) and 42% Tm₃Au₂ (structure by analogy, space group P4/mbm), by atoms. In MACE-MPA-0, it is 70% Tm₃Au₄ (structure by analogy, space group R-3) and 30% Tm₂Au (from the Materials Project, space group Pnma), by atoms. In each potential, the formula's lowest other listed structure is TmAu (from the Materials Project, space group Cmcm).", "Relaxing the crystal took 3 steps in PET-OMat and 2 steps in MACE-MPA-0."]}, "run_times": {"this_calculation": ["The learned potentials MACE-MPA-0 and PET-OMat, relaxation in each, 10 runs: from 7 s (2 atoms) to 18 s (34 atoms) on 4 vCPUs (Intel Xeon), summing to 1.8 min.", "The learned potentials MACE-MPA-0, PET-MAD, PET-OMat and PET-OMATPES, relaxation in each (1 atom): 28 s on 4 vCPUs (AMD EPYC).", "Together these used 9.1 vCPU-minutes."]}}